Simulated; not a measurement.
{"material": "amorphous Si₂₀Te₈₀", "family": "selector and phase-change alloys", "design": {"base": "Te", "second": "Si", "second_percent": 20, "third": null, "third_percent": 0, "fourth": null, "fourth_percent": 0}, "nominal_atomic_percent": {"Si": 20.0, "Te": 80.0}, "method": "One cell of this glass, which learned potentials quenched from the melt and DFT then relaxed. One cell's values scatter about the glass's. The melts were cooled under a load, which was chosen to bring six trial glasses near their measured densities. So fast a quench leaves more disorder than a real glass has, and the composition may really crystallise or unmix. VASP then calculated the cells in r²SCAN+rVV10 at one k-point, without spin. A cell counts as relaxed if no force is over 0.15 eV/Å. A learned potential proposes how the ions follow a strain or a field, and directions in which it slides are pinned. That can leave one cell's modulus a fifth too high. The moduli are Voigt's averages, an upper bound. Neighbours are counted within 0.4 Å of the sum of their covalent radii but not across four-membered rings, and their means are over the atoms. The mean bond length averages each kind of bond's median. The formation energy is from the elements' crystals and molecules, whose runs had their own cutoff and k-meshes, with no correction. The electrons' responses are plain r²SCAN's. The spectrum is of independent electrons on a finer mesh, with the empty bands raised by HSE06's shift. Tauc's line is fitted where α is 100,000 to 400,000 per cm. The index is at 1550 nm, from that spectrum alone. The index leaves out the defects' absorption, below the Tauc gap or under 0.25 eV in r²SCAN. A nearly gapless cell's index can be a fifth from the others'.", "check_against_measurements": {"summary": "Against measurements on chalcogenide films and glasses, this method's mean error, and its root-mean-square error in a change, were: density 3% low and 4% (32 cases, and 1 with no value); Young's modulus 14% low and 20% (32 cases); index 7% high and 11% (18 cases); dielectric constant κ 4% high and 24% (8 cases, and 2 with no value); Tauc gap 22% low and 29% (27 cases). Over amorphous materials of all sorts, they were 1% high and 2% for 50 bond lengths, and 1% high and 13% for 53 coordination numbers. Between like materials the Tauc gap did no better than predicting no change. There were too few cases to judge dielectric constant κ. No formation energy or thermal conductivity was compared.", "properties": {"density": {"bar": "met", "least_change_taken_as_resolved": "10%"}, "Young's modulus": {"bar": "missed, with an error in a change of 20%, against a bar of 13% and 44% for predicting no change", "least_change_taken_as_resolved": "22%"}, "refractive index": {"bar": "missed, with an error in a change of 11%, against a bar of 3.5% and 22% for predicting no change", "least_change_taken_as_resolved": "13%"}, "mean bond length": {"bar": "missed, with an error in a change of 2.7% among films, against a bar of 2% and 22% for predicting no change", "least_change_taken_as_resolved": "4%"}, "mean coordination number": {"bar": "missed, with an error in a change of 13% (15% among films), against a bar of 10% and 69% for predicting no change", "least_change_taken_as_resolved": "17%"}}, "failed": {"Tauc gap, between like materials": "an error in a change of 29%, against a bar of 9% and 24% for predicting no change"}}, "atoms_in_the_cell": {"Si": 20, "Te": 80}, "density_g_per_cm3": 4.963, "youngs_modulus_gpa": 19.35, "mean_coordination": 2.52, "mean_bond_length_angstrom": 2.657, "formation_energy_ev_per_atom": 0.058, "refractive_index": 3.785, "tauc_gap_ev": 0.906, "bulk_modulus_gpa": 14.303, "shear_modulus_gpa": 7.591, "hse06_gap_between_levels_at_gamma_ev": 0.874, "failures": ["It gave no response to a field. Its Born charges missed their sum rule by over 0.1 e an atom, as a stalled run's can, and it is left out."], "structure_from_the_learned_potential": {"cubic_cell_side_angstrom": 15.247, "positions_angstrom": {"Si": [[4.996, 4.472, 13.66], [11.598, 4.961, 9.063], [7.554, 1.165, 12.704], [9.629, 10.715, 7.363], [7.415, 13.384, 14.724], [1.733, 9.131, 14.611], [3.915, 2.951, 10.55], [6.617, 1.902, 5.155], [6.447, 11.297, 15.082], [0.315, 14.243, 10.932], [2.711, 9.319, 7.894], [10.565, 8.711, 10.104], [12.582, 5.314, 12.489], [1.346, 0.505, 9.451], [0.649, 12.038, 13.699], [14.054, 13.466, 7.718], [2.612, 6.626, 5.461], [7.472, 12.35, 2.818], [5.871, 11.028, 7.887], [9.068, 11.925, 9.298]], "Te": [[4.893, 10.875, 13.207], [12.462, 14.102, 1.791], [9.426, 10.776, 2.287], [4.112, 5.504, 0.591], [13.63, 5.843, 10.238], [11.69, 9.45, 7.976], [10.646, 5.396, 1.078], [3.306, 1.391, 3.095], [13.422, 11.486, 2.583], [13.479, 12.867, 13.849], [11.918, 14.808, 8.16], [5.439, 3.449, 6.78], [0.36, 7.279, 0.331], [8.535, 10.022, 10.888], [10.39, 12.143, 5.414], [0.32, 6.568, 6.685], [8.92, 5.28, 4.791], [5.156, 6.295, 11.968], [6.594, 6.597, 1.439], [8.822, 8.031, 3.738], [0.683, 15.113, 7.068], [0.245, 2.565, 10.38], [10.583, 3.763, 12.397], [13.961, 2.565, 6.937], [13.68, 0.278, 11.896], [3.407, 2.62, 13.034], [5.799, 14.724, 13.377], [11.659, 7.388, 13.636], [12.612, 3.966, 2.567], [13.538, 7.248, 4.558], [14.889, 12.136, 9.697], [10.938, 13.315, 10.279], [9.934, 0.495, 13.442], [3.887, 0.615, 9.533], [9.59, 6.392, 9.768], [5.364, 1.892, 1.101], [1.548, 3.097, 0.992], [0.817, 9.857, 12.381], [1.628, 11.297, 0.669], [7.271, 3.296, 14.228], [7.521, 1.291, 10.238], [4.221, 7.364, 7.23], [9.559, 12.964, 13.483], [5.316, 11.302, 2.082], [14.315, 1.94, 4.168], [4.17, 8.432, 14.523], [11.428, 2.08, 0.854], [8.517, 9.83, 15.037], [2.997, 8.074, 3.43], [0.968, 5.886, 13.14], [11.221, 2.652, 9.946], [1.869, 14.463, 1.968], [6.885, 13.123, 8.93], [7.051, 3.244, 3.008], [14.911, 0.777, 1.158], [12.799, 10.537, 0.037], [4.203, 10.307, 9.653], [11.337, 7.753, 2.402], [8.758, 1.296, 6.292], [8.072, 14.462, 1.636], [12.457, 9.19, 11.695], [1.986, 11.035, 6.258], [4.999, 15.226, 4.978], [0.629, 4.547, 3.166], [14.28, 4.056, 13.831], [9.993, 1.593, 3.707], [7.573, 5.209, 7.221], [2.107, 13.777, 12.651], [2.887, 4.16, 4.968], [4.674, 11.497, 5.684], [7.612, 12.96, 5.231], [13.666, 11.856, 5.857], [0.561, 8.397, 8.826], [11.993, 4.649, 6.596], [5.661, 7.121, 3.994], [12.162, 15.132, 4.398], [6.214, 4.063, 10.453], [2.218, 4.387, 9.418], [15.161, 8.941, 3.084], [7.564, 9.28, 7.062]]}}, "structure_relaxed_by_dft": {"cubic_cell_side_angstrom": 15.331, "positions_angstrom": {"Si": [[5.334, 4.607, 13.677], [11.59, 5.132, 8.85], [7.83, 1.044, 12.732], [9.534, 10.805, 7.421], [7.493, 13.487, 15.135], [1.735, 9.236, 14.666], [4.043, 3.058, 10.651], [6.682, 1.951, 4.822], [6.525, 11.389, 0.166], [0.448, 14.341, 10.957], [2.83, 9.035, 8.118], [10.622, 8.771, 10.112], [12.458, 5.168, 12.388], [1.442, 0.671, 9.643], [0.7, 12.166, 13.774], [14.284, 13.734, 7.759], [2.623, 6.398, 5.666], [7.307, 12.511, 3.231], [5.777, 11.132, 7.999], [9.05, 11.893, 9.436]], "Te": [[5.083, 11.095, 13.47], [13.286, 13.848, 1.672], [9.568, 11.275, 3.008], [4.52, 5.576, 0.561], [13.613, 5.792, 10.216], [11.66, 9.585, 7.948], [10.045, 5.474, 1.307], [3.215, 1.352, 2.435], [13.062, 10.672, 2.607], [13.562, 12.897, 13.99], [11.911, 14.626, 8.243], [5.55, 3.221, 6.731], [0.412, 7.341, 0.333], [8.567, 9.964, 10.981], [10.191, 12.484, 5.664], [0.265, 6.576, 6.901], [8.579, 5.622, 4.794], [5.449, 6.351, 11.885], [6.631, 7.291, 1.427], [9.46, 8.543, 4.155], [0.575, 0.335, 7.27], [0.452, 2.603, 10.891], [10.566, 3.511, 11.953], [13.8, 2.797, 6.78], [13.857, 0.174, 11.967], [3.658, 2.768, 13.165], [6.053, 14.742, 13.507], [11.439, 7.208, 13.564], [11.881, 3.803, 2.689], [13.961, 7.454, 4.695], [15.25, 12.277, 9.564], [11.02, 13.154, 10.407], [10.254, 0.224, 13.333], [3.979, 0.72, 9.625], [9.593, 6.496, 9.659], [5.757, 1.85, 0.625], [1.836, 3.371, 1.015], [0.772, 10.0, 12.448], [1.663, 11.402, 0.656], [7.595, 3.299, 14.189], [7.737, 1.117, 10.306], [4.272, 7.057, 7.444], [9.748, 12.807, 14.256], [5.321, 11.238, 2.392], [14.218, 1.958, 4.073], [4.17, 8.588, 14.371], [11.411, 1.896, 0.104], [8.69, 10.094, 0.227], [2.832, 7.594, 3.515], [0.798, 5.875, 13.26], [11.25, 2.715, 9.402], [1.272, 14.667, 2.026], [6.844, 13.119, 9.238], [6.312, 3.474, 2.814], [14.475, 0.951, 0.943], [12.864, 10.37, 15.195], [4.275, 10.183, 9.809], [11.362, 7.758, 2.274], [9.042, 1.542, 5.594], [7.702, 14.67, 2.016], [12.468, 9.07, 11.806], [1.95, 10.545, 6.377], [5.011, 0.007, 4.922], [0.544, 4.442, 3.295], [14.135, 4.094, 13.952], [10.178, 1.584, 2.923], [7.536, 5.117, 7.36], [2.208, 13.847, 12.69], [2.711, 3.91, 5.154], [4.364, 11.972, 6.03], [7.189, 13.521, 5.556], [14.379, 12.588, 5.501], [0.693, 8.202, 9.161], [11.965, 5.063, 6.344], [6.056, 6.881, 4.06], [12.702, 14.632, 4.408], [6.412, 4.049, 10.488], [2.233, 4.485, 9.676], [0.243, 9.204, 3.173], [7.452, 9.448, 6.957]]}}, "run_times": ["melt and quench on a learned NEP in LAMMPS, and an anneal on PET-MAD-S 1.6, 6 runs (100 atoms): 786 to 1,283 s each on 4 vCPUs (AMD EPYC).", "r²SCAN+rVV10 relaxation in VASP, 6 runs (100 atoms): 916 to 1,915 s each on 16 vCPUs (AMD EPYC, Intel Xeon).", "r²SCAN response to a field in VASP, 3 runs (100 atoms): 3,107 to 12,221 s each on 16 vCPUs (AMD EPYC, Intel Xeon).", "r²SCAN+rVV10 elastic constants in VASP, 6 runs (100 atoms): 829 to 1,764 s each on 16 vCPUs (AMD EPYC, Intel Xeon).", "HSE06 levels in VASP, 4 runs (100 atoms): 162 to 229 s each on 16 vCPUs (AMD EPYC, Intel Xeon).", "r²SCAN optical spectrum in VASP, 4 runs (100 atoms): 590 to 1,138 s each on 16 vCPUs (AMD EPYC, Intel Xeon).", "r²SCAN response to a field in VASP, with no result: 156 s on 16 vCPUs (AMD EPYC).", "r²SCAN+rVV10 force constants in VASP (100 atoms): 766 s on 16 vCPUs (AMD EPYC)."]}